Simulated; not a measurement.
{"formula": "CaFe2O4", "space_group": "I4_1/amd", "property": "relaxed structure and formation energy", "method": {"name": "r²SCAN+U (U = 2.5 eV on Fe)", "program": "dft", "known_error": "On oxides and halides with a U in our tests, it missed measured formation enthalpies by 0.03 eV per atom and volumes by 1% on average. Its competing phases and elements may have used any of our builds. Put on one zero, their energies agreed within 0.13 meV per atom in nine of ten, but about one magnetic run in fifty ended in another state."}, "notes": ["The hull is built from a list of measured and predicted phases of these elements, in the same method. Most of those were relaxed by a learned potential and then loosely by DFT, which in a few left the potential's cell as it was.", "The energies of the metals with a U, and of O₂, F₂ and Cl₂, each have a shift that is fitted to measured formation enthalpies.", "The formation energy is relative to fcc Ca, Fe's fitted energy and O₂'s fitted energy.", "Its gap is called direct or indirect in the zone of the magnetic cell, which is twice as large as the crystal's primitive cell and folds its bands.", "In our tests on oxides, the gap in r²SCAN with a U missed measured ones by 0.5 eV on average, and was about as often too wide as too narrow.", "r²SCAN+U can choose the wrong magnetic order, or give one to a crystal that really has none."], "structure": {"origin_choice": 2, "cell": {"a": 6.252, "c": 8.735}, "sites": [["Ca", "4a", 0, 0.75, 0.125], ["Fe", "8d", 0, 0, 0.5], ["O", "16h", 0, 0.0373, 0.2667]], "relaxed_in": "r²SCAN+U (U = 2.5 eV on Fe)", "before_relaxation": {"source": "a calculated one from the Materials Project", "space_group": "P-1", "cell": {"a": 6.186, "b": 6.225, "c": 6.233, "alpha": 118.85, "beta": 117.65, "gamma": 92.07}, "sites": [["Ca", "2i", 0.3782, 0.6213, 0.7406], ["Fe", "1a", 0, 0, 0], ["Fe", "1b", 0, 0, 0.5], ["Fe", "1c", 0, 0.5, 0], ["Fe", "1f", 0.5, 0, 0.5], ["O", "2i", 0.1979, 0.749, 0.985], ["O", "2i", 0.1995, 0.2317, 0.9462], ["O", "2i", 0.2377, 0.7707, 0.4585], ["O", "2i", 0.2489, 0.189, 0.4536]]}}, "values": {"formation_energy_eV_per_atom": -2.108, "energy_above_hull_meV_per_atom": 84, "band_gap_eV": 2.45, "gap_is_direct": true, "least_direct_gap_eV": 2.45, "density_g_per_cm3": 4.2, "volume_Å3_per_atom": 12.2, "magnetic_order": "antiferromagnetic", "kind_of_order_is_decided_in_this_method": true, "net_moment_μB_per_formula_unit": 0.0, "dimensions_of_bonding": 3, "is_polar": false, "nearest_neighbours_Å": {"Fe–O": 2.05, "Ca–O": 2.18}, "neighbours": {"Ca": "4 O at 2.18 Å [CaO₄ tetrahedron]", "Fe": "6 O (2 at 2.05 and 4 at 2.06 Å) [FeO₆ octahedron, angles 81 to 99°]", "O": "3 Fe (1 at 2.05 and 2 at 2.06 Å) and 1 Ca at 2.18 Å"}, "shortest_distances_of_other_pairs_Å": {"Fe–Fe": 3.11, "Ca–Fe": 3.63, "Ca–Ca": 3.81}, "lowest_mixture_of_other_formulas": [{"formula": "Ca2Fe2O5", "space_group": "Pnma", "share_of_atoms": 0.643, "formation_energy_eV_per_atom": -2.452, "structure_is_from": "the Materials Project"}, {"formula": "Fe2O3", "space_group": "R-3c", "share_of_atoms": 0.357, "formation_energy_eV_per_atom": -1.703, "structure_is_from": "the Materials Project"}], "energy_above_that_mixture_meV_per_atom": 76}, "measured": ["Measured on CaFe2O4 (Pnma): band gap 1.9 eV (p-type).", "Measured on CaFe2O4 (orthorhombic, Pnma): band gap 1.9 eV.", "Measured on CaFe2O4 (Pnma): density 4.68 g/cm³.", "Measured on CaFe2O4 (Pnma): density 4.81 g/cm³.", "Measured on CaFe2O4 (Pnma): formation enthalpy -363.37 kcal/mol (298 K).", "Measured on CaFe2O4 (Pnma): formation enthalpy -363.47 kcal/mol (single crystal, 298 K).", "Measured on CaFe2O4 (Pnma): formation enthalpy -1530.9 kJ/mol (298 K)."], "notes_on_the_results": {"notes": ["DFT reaches this structure both by itself and after a learned potential has taken the relaxation's first steps. No distortion of lower symmetry was looked for, except any that an order of spins or orbitals brings, so the crystal may be unstable against one.", "The crystal's relaxation began in space group P-1 with 14 atoms in the primitive cell, and ended within 0.03 Å of the higher symmetry of space group I4_1/amd.", "Through its 4 O, Ca shares corners with 12 Fe. Through its 6 O, Fe shares edges with 6 Fe, and corners with 6 Ca.", "The crystal lies 84 meV per atom above another structure of this formula, one from the Materials Project in space group Pnma. That structure has a formation energy of −2.192 eV per atom and 10.7 Å³ per atom, and is listed with 28 atoms in its primitive cell. On its own mesh of k-points, that structure's gap is 2.0 eV in r²SCAN+U (a full calculation may find another magnetic order, and a gap that differs by about 1 eV). The Materials Project or the COD lists a sample in that space group.", "Occupations of the d shells' natural orbitals, out of 1 for each spin, with U = 2.5 eV on Fe: Fe, majority 1.00 × 3, 0.99 × 2 and minority 0.28, 0.27, 0.09, 0.07 × 2."]}, "run_times": {"relaxation_and_ground_state": ["The learned potential PET-OMat, first guess at the structure, which DFT may not use (14 atoms): 15 s on 4 vCPUs (Intel Xeon).", "r²SCAN+U single point, 10 runs: from 9 s (14 atoms, 75 k-points, light settings) to 25 s (28 atoms, 32 k-points, spin-polarised, light settings) on 4 vCPUs (Intel Xeon), summing to 2.7 min.", "r²SCAN+U relaxation, 5 runs (spin-polarised): from 10 s (14 atoms, 6×6×6 k-mesh, 2 steps) to 43 s (28 atoms, 36 k-points, 6 steps) on 16 vCPUs, summing to 1.9 min.", "r²SCAN+U single point with band energies, 2 runs (28 atoms, 108 k-points, spin-polarised): 42 s (bands at 25 k-points) and 1.9 min (bands at 84 k-points) on 16 vCPUs (Intel Xeon).", "Together these used 85 vCPU-minutes."]}}